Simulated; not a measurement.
{"formula": "Rb2LiVO4", "space_group": "Cmc2_1", "property": "infrared spectrum", "method": {"name": "r²SCAN, from the harmonic vibrations at Γ and the Born charges", "program": "dft", "known_error": "In our tests of r²SCAN on 200 measured infrared and Raman lines of 41 crystals, half of the frequencies were within 1.6% and nine in ten within 7%, soft ones worst, but no intensity was compared with a measurement."}, "notes": ["By symmetry, the optical modes are 9A2, seen in Raman spectra alone; and 14A1 + 8B1 + 14B2, seen in both Raman and infrared spectra.", "Only a few kinds of bond are examined in naming a mode's motion, so it may also stretch others.", "The lines are at their harmonic, transverse frequencies. Stability away from Γ wasn't calculated. Intensities are areas, averaged over directions and for a mole of the formula as it's written. A relative one has the largest as 100, and is null where symmetry forbids the line. Brackets give the direction of the field that is absorbed. Only the main shares of the kinetic energy are given.", "The remaining notes are on the crystal's structure and ground state.", "In a chromate or an alkali metal's vanadate, the gap in r²SCAN can be too wide, as four were by 15 to 23% in our tests."], "structure": {"cell": {"a": 5.859, "b": 11.684, "c": 7.878}, "sites": [["Rb", "4a", 0, 0.062, 0], ["Rb", "4a", 0, 0.3952, 0.1402], ["Li", "4a", 0, 0.2012, 0.4188], ["V", "4a", 0, 0.3091, 0.7008], ["O", "4a", 0, 0.1638, 0.6674], ["O", "4a", 0, 0.3656, 0.5002], ["O", "8b", 0.2385, 0.3535, 0.8074]], "relaxed_in": "r²SCAN", "starting_structure": "a measured one from the Crystallography Open Database"}, "values": {"infrared_active_lines": 36, "strongest_line_cm-1": 823, "its_intensity_km_per_mol": 997, "total_intensity_km_per_mol": 3673, "highest_polar_longitudinal_frequency_cm-1": 907, "lines": [{"frequency_cm-1": 41, "symmetry": "A2", "relative_intensity": null, "raman_active": true, "kinetic_energy": "Rb 71%, O 27%"}, {"frequency_cm-1": 60, "symmetry": "A1 (∥ c)", "relative_intensity": 0, "raman_active": true, "kinetic_energy": "Rb 91%"}, {"frequency_cm-1": 65, "symmetry": "A2", "relative_intensity": null, "raman_active": true, "kinetic_energy": "Rb 47%, O 37%"}, {"frequency_cm-1": 74, "symmetry": "B2 (∥ b)", "relative_intensity": 0, "raman_active": true, "kinetic_energy": "Rb 98%"}, {"frequency_cm-1": 75, "symmetry": "A1 (∥ c)", "relative_intensity": 0, "raman_active": true, "kinetic_energy": "Rb 97%"}, {"frequency_cm-1": 84, "symmetry": "B1 (∥ a)", "relative_intensity": 0, "raman_active": true, "kinetic_energy": "Rb 58%, O 37%"}, {"frequency_cm-1": 87, "symmetry": "A1 (∥ c)", "relative_intensity": 0, "raman_active": true, "kinetic_energy": "Rb 99%"}, {"frequency_cm-1": 90, "symmetry": "B2 (∥ b)", "relative_intensity": 1, "raman_active": true, "kinetic_energy": "Rb 89%"}, {"frequency_cm-1": 92, "symmetry": "A2", "relative_intensity": null, "raman_active": true, "kinetic_energy": "Rb 51%, O 40%"}, {"frequency_cm-1": 94, "symmetry": "B1 (∥ a)", "relative_intensity": 7, "raman_active": true, "kinetic_energy": "Rb 59%, O 23%, V 15%"}, {"frequency_cm-1": 98, "symmetry": "B2 (∥ b)", "relative_intensity": 6, "raman_active": true, "kinetic_energy": "Rb 68%, O 20%"}, {"frequency_cm-1": 101, "symmetry": "B2 (∥ b)", "relative_intensity": 3, "raman_active": true, "kinetic_energy": "Rb 79%"}, {"frequency_cm-1": 110, "symmetry": "B1 (∥ a)", "relative_intensity": 1, "raman_active": true, "kinetic_energy": "O 85%", "motion": "turns VO₄ groups"}, {"frequency_cm-1": 114, "symmetry": "A1 (∥ c)", "relative_intensity": 9, "raman_active": true, "kinetic_energy": "Rb 45%, O 31%, V 22%"}, {"frequency_cm-1": 119, "symmetry": "A2", "relative_intensity": null, "raman_active": true, "kinetic_energy": "O 66%, Rb 29%", "motion": "turns VO₄ groups"}, {"frequency_cm-1": 120, "symmetry": "B1 (∥ a)", "relative_intensity": 1, "raman_active": true, "kinetic_energy": "O 84%", "motion": "turns VO₄ groups"}, {"frequency_cm-1": 125, "symmetry": "A1 (∥ c)", "relative_intensity": 0, "raman_active": true, "kinetic_energy": "O 56%, V 37%", "motion": "shifts VO₄ groups"}, {"frequency_cm-1": 153, "symmetry": "A2", "relative_intensity": null, "raman_active": true, "kinetic_energy": "O 77%, V 20%", "motion": "turns VO₄ groups"}, {"frequency_cm-1": 169, "symmetry": "B2 (∥ b)", "relative_intensity": 0, "raman_active": true, "kinetic_energy": "O 54%, V 42%", "motion": "shifts VO₄ groups"}, {"frequency_cm-1": 179, "symmetry": "A1 (∥ c)", "relative_intensity": 0, "raman_active": true, "kinetic_energy": "O 83%", "motion": "turns VO₄ groups"}, {"frequency_cm-1": 201, "symmetry": "B2 (∥ b)", "relative_intensity": 0, "raman_active": true, "kinetic_energy": "O 89%", "motion": "turns VO₄ groups"}, {"frequency_cm-1": 312, "symmetry": "A2", "relative_intensity": null, "raman_active": true, "kinetic_energy": "O 94%", "motion": "bends VO₄ groups"}, {"frequency_cm-1": 317, "symmetry": "B1 (∥ a)", "relative_intensity": 0, "raman_active": true, "kinetic_energy": "O 95%", "motion": "bends VO₄ groups"}, {"frequency_cm-1": 341, "symmetry": "A1 (∥ c)", "relative_intensity": 0, "raman_active": true, "kinetic_energy": "O 72%, Li 24%", "motion": "bends VO₄ groups"}, {"frequency_cm-1": 342, "symmetry": "B2 (∥ b)", "relative_intensity": 0, "raman_active": true, "kinetic_energy": "Li 59%, O 33%"}, {"frequency_cm-1": 345, "symmetry": "A2", "relative_intensity": null, "raman_active": true, "kinetic_energy": "O 82%", "motion": "bends VO₄ groups"}, {"frequency_cm-1": 359, "symmetry": "A1 (∥ c)", "relative_intensity": 1, "raman_active": true, "kinetic_energy": "O 56%, Li 39%", "motion": "bends VO₄ groups"}, {"frequency_cm-1": 367, "symmetry": "A1 (∥ c)", "relative_intensity": 0, "raman_active": true, "kinetic_energy": "O 50%, Li 32%, V 17%", "motion": "bends VO₄ groups"}, {"frequency_cm-1": 367, "symmetry": "B2 (∥ b)", "relative_intensity": 0, "raman_active": true, "kinetic_energy": "O 78%, V 17%", "motion": "bends VO₄ groups"}, {"frequency_cm-1": 375, "symmetry": "B1 (∥ a)", "relative_intensity": 4, "raman_active": true, "kinetic_energy": "O 80%, V 19%", "motion": "bends VO₄ groups"}, {"frequency_cm-1": 383, "symmetry": "B2 (∥ b)", "relative_intensity": 2, "raman_active": true, "kinetic_energy": "O 62%, Li 35%", "motion": "bends VO₄ groups"}, {"frequency_cm-1": 409, "symmetry": "A1 (∥ c)", "relative_intensity": 15, "raman_active": true, "kinetic_energy": "O 76%", "motion": "bends VO₄ groups"}, {"frequency_cm-1": 411, "symmetry": "B2 (∥ b)", "relative_intensity": 0, "raman_active": true, "kinetic_energy": "O 83%, V 17%", "motion": "bends VO₄ groups"}, {"frequency_cm-1": 505, "symmetry": "B1 (∥ a)", "relative_intensity": 22, "raman_active": true, "kinetic_energy": "Li 88%"}, {"frequency_cm-1": 517, "symmetry": "A2", "relative_intensity": null, "raman_active": true, "kinetic_energy": "Li 81%"}, {"frequency_cm-1": 531, "symmetry": "B2 (∥ b)", "relative_intensity": 8, "raman_active": true, "kinetic_energy": "Li 90%"}, {"frequency_cm-1": 538, "symmetry": "A1 (∥ c)", "relative_intensity": 23, "raman_active": true, "kinetic_energy": "Li 77%, O 18%"}, {"frequency_cm-1": 810, "symmetry": "A1 (∥ c)", "relative_intensity": 0, "raman_active": true, "kinetic_energy": "O 65%, V 34%", "motion": "stretches V–O antisymmetrically"}, {"frequency_cm-1": 819, "symmetry": "B2 (∥ b)", "relative_intensity": 69, "raman_active": true, "kinetic_energy": "O 69%, V 30%", "motion": "stretches V–O antisymmetrically"}, {"frequency_cm-1": 821, "symmetry": "A1 (∥ c)", "relative_intensity": 78, "raman_active": true, "kinetic_energy": "O 66%, V 33%", "motion": "stretches V–O antisymmetrically"}, {"frequency_cm-1": 823, "symmetry": "B1 (∥ a)", "relative_intensity": 100, "raman_active": true, "kinetic_energy": "O 66%, V 34%", "motion": "stretches V–O antisymmetrically"}, {"frequency_cm-1": 830, "symmetry": "A2", "relative_intensity": null, "raman_active": true, "kinetic_energy": "O 65%, V 35%", "motion": "stretches V–O antisymmetrically"}, {"frequency_cm-1": 851, "symmetry": "B2 (∥ b)", "relative_intensity": 0, "raman_active": true, "kinetic_energy": "O 83%, V 16%", "motion": "stretches V–O"}, {"frequency_cm-1": 858, "symmetry": "A1 (∥ c)", "relative_intensity": 6, "raman_active": true, "kinetic_energy": "O 98%", "motion": "stretches V–O symmetrically"}, {"frequency_cm-1": 889, "symmetry": "B2 (∥ b)", "relative_intensity": 7, "raman_active": true, "kinetic_energy": "O 77%, V 21%", "motion": "stretches V–O"}]}, "ground_state": {"method": "r²SCAN", "program": "dft", "energy_above_hull_meV_per_atom": 0, "magnetic_order": "none"}, "notes_on_the_results": {"notes": ["The Born charges, as means over directions and each element's atoms, are 1.27 for Rb, 1.04 for Li, 2.97 for V and −1.64 for O. A line's dipole needn't follow from the mean Born charges, since their principal values run from 0.59 to 1.31 for Li and from −3.03 to −0.93 for O."]}, "run_times": {"this_property": ["r²SCAN DFPT Γ-point phonons, permittivity and Born charges with their ground state (16 atoms, 45 k-points, further k-points of its own for the field's response): 37 s on 16 vCPUs (AMD EPYC)."]}}